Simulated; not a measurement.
{"formula": "Bi2InTaO7", "space_group": "Imma", "property": "refractive index and optical absorption", "method": {"name": "r²SCAN by independent particles, moved to HSE06's gap, without excitons, local fields, phonons or spin–orbit coupling", "program": "dft", "known_error": "In our tests on 54 crystals with direct gaps over 1.2 eV, it missed the refractive index measured below the gap by 3% on average, while Abbe numbers were about a quarter too high, and absorption near the edge was often only half the measured."}, "notes": ["If p, d or f levels of Bi form a band edge, spin–orbit coupling mixes them, which can brighten a weak or forbidden transition, though not one that parity forbids.", "The onsets share the error of HSE06's gap. In our tests on 25 oxides of early transition metals to which it gave 2 to 4 eV, HSE06 missed the measured gap, mostly an edge of absorption, by 0.4 eV on average, and was usually too wide.", "Coordinates of k are in the reciprocal axes of the conventional cell.", "The remaining notes are on the crystal's structure and ground state.", "With spin–orbit coupling a gap in r²SCAN is usually too narrow, so it needn't be nearer the real one than the gap without."], "caution": "Some of these results are doubtful; see the notes after them.", "values": {"refractive_index_at_long_wavelengths": 2.37, "electronic_permittivity": 5.61, "refractive_index_at_589_nm": 2.47, "refractive_index_at_589_nm_by_polarisation": {"along a": 2.51, "along b": 2.47, "along c": 2.45}, "birefringence_at_long_wavelengths": 0.04, "birefringence_at_589_nm": 0.056, "abbe_number": 17, "onset_of_direct_absorption_at_1_per_μm_eV": 3.74, "onset_above_band_gap_eV": 0.49, "onset_of_direct_absorption_at_10_per_μm_eV": 4.02, "direct_absorption_at_589_nm_per_μm": 0, "efficiency_of_an_ideal_solar_cell_0.5_μm_thick_by_direct_absorption_percent": 0.5}, "structure": {"cell": {"a": 7.487, "b": 7.577, "c": 10.688}, "sites": [["Bi", "4a", 0, 0, 0], ["Bi", "4c", 0.25, 0.25, 0.25], ["In", "4d", 0.25, 0.25, 0.75], ["Ta", "4b", 0, 0, 0.5], ["O", "4e", 0, 0.25, 0.1296], ["O", "4e", 0, 0.25, 0.4536], ["O", "4e", 0, 0.25, 0.8493], ["O", "16j", 0.1947, 0.0258, 0.6258]], "relaxed_in": "r²SCAN", "starting_structure": "a calculated one from the Materials Project"}, "ground_state": {"method": "r²SCAN", "program": "dft", "energy_above_hull_meV_per_atom": 54, "magnetic_order": "none"}, "notes_on_the_results": {"notes": ["Every transition is moved up by 0.71 eV, which makes the least direct gap 3.24 eV, as in HSE06. That is also its band gap.", "The transition across r²SCAN's least direct gap, at the zone-boundary point k = (0, 0, 1), is forbidden or nearly so: its Kane energy 2|p|²/m is under 0.01 eV. The first transition at that point whose mean Kane energy is 1 eV or more lies 0.50 eV higher.", "Direct absorption that is under 1 per μm, but can still matter in a thick piece, begins at the least direct gap of 3.24 eV.", "The polarisations' onsets lie close together: their spread, from where one reaches 1 per μm to where all do, is 0.06 eV.", "Up to 10 eV, the mean ε₂, smoothed by 0.1 eV, has a peak of 9.9 at 5.4 eV.", "Spin–orbit coupling, which is left out, narrows the least direct gap by 0.40 eV, and may move the onsets by as much. A solar cell's efficiency could be far from this one.", "The remaining notes are on the crystal's structure and ground state.", "Without spin–orbit coupling, a wide gap in r²SCAN of an oxide of Bi is typically within about 10% of the measured edge of absorption."]}, "run_times": {"this_property": ["HSE06 single point with band energies (22 atoms, 3×3×3 k-mesh, bands at 7 k-points): 26 s on 16 vCPUs (AMD EPYC).", "r²SCAN single point with independent-particle optics (22 atoms, 72 k-points, 36-point k-mesh for the optics, 174 bands, k·p interpolation between the k-points): 81 s on 4 vCPUs (AMD EPYC).", "r²SCAN single point with independent-particle optics (22 atoms, 72 k-points, 1 k-point for the optics, 45 empty bands): 25 s on 4 vCPUs (AMD EPYC).", "Together these used 14 vCPU-minutes."]}}